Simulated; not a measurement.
{"material": "AlN with B on 8.33% of the cation sites, with the dopants filling whole columns along c, stress-free", "series": ["AlN with 4 B on cation sites, in a cell of 48 formula units, stress-free: the dopants' arrangement changes", "AlN with 4 X on cation sites, in a cell of 48 formula units, with the dopants filling whole columns along c, stress-free: the element X changes", "AlN with n B on cation sites, in a cell of 48 formula units, with the dopants filling whole columns along c, stress-free: the number n changes"], "method": "Plane-wave PAW DFT in our DFT code, with static nuclei, in a neutral periodic cell of 48 formula units, Al44B4N48. Structures were searched with the learned potential PET-MAD, which also proposed the steps, and relaxed on r²SCAN+rVV10's forces at the k-point (¼, ¼, ¼). Values in r²SCAN, PBEsol and LDA are each relaxed again in that functional, on its own lattice, and HSE06's are single points on the r²SCAN+rVV10 structures. Energies, gaps and charges are taken on four k-points that include Γ, after a search for lower electronic states, which also tries spin in the main method, and in the others if the gap is narrow. A gap is between the last filled and the first empty level there, a defect's included. The smooth cutoff is centred at 570 eV, or 510 eV in HSE06. The cell's size and c/a are free, and it keeps its hexagonal or cubic shape. Coordinations are Hoppe's effective ones, with their weighted bond lengths. The layered structure is the wurtzite's own cell, relaxed with each column's mean buckling held at zero, so it needn't be a minimum. Rock salt and zinc blende have a quasi-random arrangement of their own. Two cells' levels are lined up by the mean electrostatic potential at their N atoms. There is no vibrational, surface or interface energy.", "known_errors": ["The checks against measurements give mean differences, for r²SCAN+rVV10 unless another method is named. Our marks were set beforehand. A value's is in brackets, and changes between compositions or stresses have to be within 50% of their size, with 80% going the right way.", "The lattice constant a, against AlScN and GaScN films: 0.8% off on 13 values (mark 1%); the changes are 31% off; 9 of 9 go the right way. This met our marks.", "The ratio c/a, against AlScN, AlBN, GaScN and ZnMgO films: 0.9% off on 20 values (mark 1.5%); the changes are 33% off; 12 of 12 go the right way. This met our marks.", "The HSE06 gap, against AlScN, AlBN, AlYN and ZnMgO films: 12% off on 13 values (mark 10%); the changes are 39% off; 7 of 8 go the right way. This missed our marks.", "The dopant's share past which rock salt is lower than wurtzite, against where it first appears in films: 33% off on 4 values (mark 25%). This missed our marks. It's 49% against 35 to 40% in AlScN, 37% against 58% in ZnMgO, and 19% against 30% in AlCrN.", "Other dopants weren't checked, nor the effects of vacancies or strain.", "VASP's r²SCAN+rVV10 differs by 1% on 7 energies (of 339 meV per formula unit on average).", "In undoped crystals, on 33 energies (of 350 meV per formula unit on average), the differences from the RPA are 3% for r²SCAN+rVV10, 5% for r²SCAN, 9% for PBEsol, 6% for LDA and 4% for HSE06.", "A doped cell's stress-free phases are searched twice, the second time harder. So a lower form may remain.", "Another quasi-random arrangement of the dopants changed 36 energies between phases by 5% on average, and 27 meV per formula unit at most."], "energy_over_the_wurtzite_phase_meV_per_formula_unit": {"layered hexagonal (held flat)": {"r²SCAN+rVV10": 319.6, "r²SCAN": 328.3, "PBEsol": 285.5, "LDA": 286.2, "HSE06": 321.3, "methods_agree_on_the_sign": "yes"}, "rock salt": {"r²SCAN+rVV10": 388.7, "r²SCAN": 421.5, "PBEsol": 310.9, "LDA": 304.3, "HSE06": 383.4, "methods_agree_on_the_sign": "yes"}, "zinc blende": {"r²SCAN+rVV10": 55.1, "r²SCAN": 55.3, "PBEsol": 53.2, "LDA": 53.7, "HSE06": 60.4, "methods_agree_on_the_sign": "yes"}}, "lowest_of_these": {"r²SCAN+rVV10": "wurtzite", "r²SCAN": "wurtzite", "PBEsol": "wurtzite", "LDA": "wurtzite", "HSE06": "wurtzite"}, "changes": {"from": "AlN with B on 8.33% of the cation sites, stress-free", "the wurtzite phase's own energy, in meV per formula unit": {"r²SCAN+rVV10": -11.0, "r²SCAN": -10.9, "PBEsol": -11.6, "LDA": -11.7, "HSE06": -11.9, "methods_agree_on_the_sign": "yes"}, "the layered hexagonal (held flat) phase's energy over the wurtzite phase's, in meV per formula unit": {"r²SCAN+rVV10": 48.3, "r²SCAN": 50.1, "PBEsol": 41.7, "LDA": 40.1, "HSE06": 50.0, "methods_agree_on_the_sign": "yes"}, "the rock salt phase's energy over the wurtzite phase's, in meV per formula unit": {"r²SCAN+rVV10": 11.0, "r²SCAN": 10.9, "PBEsol": 11.6, "LDA": 11.7, "HSE06": 11.9, "methods_agree_on_the_sign": "yes"}, "the zinc blende phase's energy over the wurtzite phase's, in meV per formula unit": {"r²SCAN+rVV10": 11.0, "r²SCAN": 10.9, "PBEsol": 11.6, "LDA": 11.7, "HSE06": 11.9, "methods_agree_on_the_sign": "yes"}, "the wurtzite phase's gap, in eV": {"r²SCAN+rVV10": 0.06, "r²SCAN": 0.06, "PBEsol": 0.07, "LDA": 0.08, "HSE06": 0.06, "methods_agree_on_the_sign": "yes"}, "the wurtzite phase's last filled and first empty levels, in eV": {"HSE06": [-0.02, 0.05]}}, "phases": {"wurtzite": {"search": "PET-MAD relaxed 51 starts, of which 51 kept this phase, and r²SCAN+rVV10 refined 2.", "r²SCAN+rVV10": {"a_A": 3.063, "c_A": 4.898, "c_over_a": 1.599, "mean_u": 0.3819, "least_and_most_buckling_of_a_column_A": [0.53, 0.82], "volume_per_cation_site_A3": 19.89, "by_element": {"Al": {"coordination": 4.0, "bond_A": 1.884, "bader_charge_e": 2.5}, "B": {"coordination": 4.0, "bond_A": 1.649, "bader_charge_e": 2.21}, "N": {"coordination": 3.8, "bond_A": 1.849, "bader_charge_e": -2.48}}}, "r²SCAN": {"a_A": 3.066, "c_A": 4.904}, "PBEsol": {"a_A": 3.071, "c_A": 4.905}, "LDA": {"a_A": 3.047, "c_A": 4.868}, "gap_eV": {"r²SCAN+rVV10": 5.0, "r²SCAN": 5.01, "PBEsol": 4.23, "LDA": 4.53, "HSE06": 5.75}}, "layered hexagonal (held flat)": {"r²SCAN+rVV10": {"a_A": 3.218, "c_A": 4.197, "c_over_a": 1.304, "mean_u": 0.5, "least_and_most_buckling_of_a_column_A": [0.0, 0.0], "volume_per_cation_site_A3": 18.82, "by_element": {"Al": {"coordination": 4.5, "bond_A": 1.929, "bader_charge_e": 2.53}, "B": {"coordination": 3.2, "bond_A": 1.63, "bader_charge_e": 2.16}, "N": {"coordination": 4.1, "bond_A": 1.89, "bader_charge_e": -2.5}}}, "r²SCAN": {"a_A": 3.22, "c_A": 4.206}, "PBEsol": {"a_A": 3.23, "c_A": 4.197}, "LDA": {"a_A": 3.207, "c_A": 4.154}, "gap_eV": {"r²SCAN+rVV10": 3.4, "r²SCAN": 3.42, "PBEsol": 2.73, "LDA": 2.92, "HSE06": 4.1}, "last_filled_and_first_empty_levels'_shifts_from_the_wurtzite_phase_eV": {"HSE06": [1.67, 0.02]}}, "rock salt": {"search": "PET-MAD relaxed 67 starts, of which 67 kept this phase, and r²SCAN+rVV10 refined 4.", "r²SCAN+rVV10": {"a_A": 4.042, "volume_per_cation_site_A3": 16.51, "by_element": {"Al": {"coordination": 5.7, "bond_A": 2.01, "bader_charge_e": 2.54}, "B": {"coordination": 3.0, "bond_A": 1.494, "bader_charge_e": 2.26}, "N": {"coordination": 4.6, "bond_A": 1.889, "bader_charge_e": -2.52}}}, "r²SCAN": {"a_A": 4.048}, "PBEsol": {"a_A": 4.052}, "LDA": {"a_A": 4.017}, "gap_eV": {"r²SCAN+rVV10": 3.96, "r²SCAN": 4.01, "PBEsol": 3.25, "LDA": 3.25, "HSE06": 4.72}, "last_filled_and_first_empty_levels'_shifts_from_the_wurtzite_phase_eV": {"HSE06": [0.82, -0.22]}}, "zinc blende": {"search": "PET-MAD relaxed 51 starts, of which 51 kept this phase, and r²SCAN+rVV10 refined 2.", "r²SCAN+rVV10": {"a_A": 4.306, "volume_per_cation_site_A3": 19.96, "by_element": {"Al": {"coordination": 4.0, "bond_A": 1.884, "bader_charge_e": 2.49}, "B": {"coordination": 3.9, "bond_A": 1.662, "bader_charge_e": 2.17}, "N": {"coordination": 3.8, "bond_A": 1.853, "bader_charge_e": -2.46}}}, "r²SCAN": {"a_A": 4.311}, "PBEsol": {"a_A": 4.315}, "LDA": {"a_A": 4.282}, "gap_eV": {"r²SCAN+rVV10": 3.78, "r²SCAN": 3.81, "PBEsol": 3.08, "LDA": 3.13, "HSE06": 4.43}, "last_filled_and_first_empty_levels'_shifts_from_the_wurtzite_phase_eV": {"HSE06": [-0.13, -1.45]}}}, "r²SCAN+rVV10_structure_of_the_wurtzite_phase": {"cell_A": [[9.188, 0.0, 0.0], [0.0, 10.609, 0.0], [0.0, 0.0, 9.797]], "fractional_positions": {"Al": "0.0037 0.9991 0.0002; 0.1696 0.2420 0.0005; 0.9974 0.1658 0.2507; 0.1675 0.4138 0.2507; 0.0037 0.9991 0.5002; 0.1696 0.2420 0.5005; 0.9974 0.1658 0.7507; 0.1675 0.4138 0.7507; 0.0026 0.5008 0.0007; 0.1717 0.7553 0.0002; 0.9963 0.6676 0.2502; 0.1727 0.9195 0.2486; 0.0026 0.5008 0.5007; 0.1717 0.7553 0.5002; 0.9963 0.6676 0.7502; 0.1727 0.9195 0.7486; 0.4978 0.2452 0.0005; 0.3357 0.1592 0.2485; 0.5022 0.4214 0.2505; 0.4978 0.2452 0.5005; 0.3357 0.1592 0.7485; 0.5022 0.4214 0.7505; 0.3333 0.4988 0.0011; 0.5014 0.7521 0.9978; 0.3390 0.6661 0.2503; 0.4986 0.9146 0.2478; 0.3333 0.4988 0.5011; 0.5014 0.7521 0.4978; 0.3390 0.6661 0.7503; 0.4986 0.9146 0.7478; 0.6610 0.0006 0.0003; 0.8326 0.2529 0.0007; 0.6667 0.1678 0.2511; 0.8304 0.4247 0.2505; 0.6610 0.0006 0.5003; 0.8325 0.2529 0.5007; 0.6667 0.1678 0.7511; 0.8304 0.4247 0.7505; 0.6643 0.5075 0.9985; 0.8273 0.7471 0.9986; 0.8282 0.9114 0.2502; 0.6643 0.5075 0.4985; 0.8273 0.7471 0.4986; 0.8282 0.9114 0.7502", "B": "0.3347 0.9985 0.0009; 0.3347 0.9985 0.5009; 0.6653 0.6681 0.2509; 0.6653 0.6681 0.7509", "N": "0.9982 0.9960 0.1931; 0.1682 0.2455 0.1929; 0.9980 0.1661 0.4424; 0.1683 0.4116 0.4427; 0.9982 0.9960 0.6931; 0.1682 0.2455 0.6929; 0.9980 0.1661 0.9424; 0.1684 0.4116 0.9427; 0.0020 0.5005 0.1924; 0.1682 0.7512 0.1930; 0.0018 0.6706 0.4431; 0.1864 0.9271 0.4441; 0.0020 0.5005 0.6924; 0.1682 0.7512 0.6930; 0.0018 0.6706 0.9431; 0.1864 0.9271 0.9441; 0.3364 0.9967 0.1676; 0.4997 0.2521 0.1929; 0.3349 0.1452 0.4444; 0.5003 0.4146 0.4429; 0.3364 0.9967 0.6676; 0.4997 0.2521 0.6929; 0.3349 0.1452 0.9444; 0.5003 0.4146 0.9429; 0.3327 0.4997 0.1922; 0.5189 0.7421 0.1937; 0.3349 0.6662 0.4424; 0.4811 0.9246 0.4437; 0.3327 0.4997 0.6922; 0.5189 0.7421 0.6937; 0.3349 0.6662 0.9424; 0.4811 0.9246 0.9437; 0.6651 0.0004 0.1924; 0.8317 0.2551 0.1927; 0.6673 0.1670 0.4422; 0.8318 0.4212 0.4429; 0.6651 0.0004 0.6924; 0.8317 0.2551 0.6927; 0.6673 0.1670 0.9422; 0.8318 0.4212 0.9429; 0.6652 0.5215 0.1944; 0.8136 0.7396 0.1941; 0.6636 0.6699 0.4176; 0.8318 0.9155 0.4430; 0.6652 0.5215 0.6944; 0.8136 0.7396 0.6941; 0.6636 0.6699 0.9176; 0.8318 0.9155 0.9430"}}, "run_times": ["one phase's search with PET-MAD, and its r²SCAN+rVV10 relaxations in our DFT code, 4 runs (96 atoms): 107 to 241 s each on 8 vCPUs (AMD EPYC).", "one phase's search with PET-MAD, and its r²SCAN+rVV10 relaxations in our DFT code, 2 runs (96 atoms): 147 to 196 s each on 4 vCPUs (AMD EPYC).", "one route's r²SCAN+rVV10 relaxations and elastic bands in our DFT code, with starts and steps from PET-MAD (96 atoms): 1,031 s on 8 vCPUs (Intel Xeon).", "r²SCAN+rVV10 single points in our DFT code, with a search for lower electronic states and Bader charges (96 atoms): 284 s on 8 vCPUs (Intel Xeon).", "the phases, bands and saddle relaxed again in r²SCAN, in our DFT code, with steps from PET-MAD (96 atoms): 249 s on 8 vCPUs (Intel Xeon).", "r²SCAN single points in our DFT code, with a search for lower electronic states (96 atoms): 71 s on 8 vCPUs (Intel Xeon).", "the phases, bands and saddle relaxed again in PBEsol, in our DFT code, with steps from PET-MAD (96 atoms): 237 s on 8 vCPUs (Intel Xeon).", "PBEsol single points in our DFT code, with a search for lower electronic states (96 atoms): 64 s on 8 vCPUs (AMD EPYC).", "the phases, bands and saddle relaxed again in LDA, in our DFT code, with steps from PET-MAD (96 atoms): 527 s on 8 vCPUs (Intel Xeon).", "LDA single points in our DFT code, with a search for lower electronic states (96 atoms): 134 s on 8 vCPUs (Intel Xeon).", "HSE06 single points in our DFT code, with a search for lower electronic states (96 atoms): 891 s on 16 vCPUs (Intel Xeon)."]}